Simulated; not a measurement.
{"formula": "Na4AgCl5", "space_group": "Immm", "property": "relaxed structure and formation energy", "method": {"name": "r²SCAN", "program": "dft", "known_error": "On oxides and halides in our tests, it missed measured formation enthalpies by 0.07 eV per atom and volumes by 1% on average. Its competing phases and elements may have used any of our builds. Put on one zero, their energies agreed within 0.13 meV per atom in nine of ten, but about one magnetic run in fifty ended in another state."}, "notes": ["A learned potential took the relaxation's first steps, and DFT finished it. No distortion of lower symmetry was looked for, except any that an order of spins or orbitals brings, so the crystal may be unstable against one.", "The hull is built from a list of measured and predicted phases of these elements, in the same method. Most of those were relaxed by a learned potential and then loosely by DFT, which in a few left the potential's cell as it was.", "In our tests the cohesive energies of 22 transition metals missed by 0.4 eV per atom on average, and a compound carries its elements' errors in proportion.", "A label such as Na1 counts that element's sites, in the structure's order.", "The formation energy is relative to bcc Na, fcc Ag and Cl₂ molecules.", "Our list of phases has no other structure of this formula, so none was compared.", "The relaxed crystal is itself among the listed phases, one from the Materials Project.", "r²SCAN puts Cu's and Ag's filled d levels too high, so such a compound's gap is typically 1 to 2 eV too narrow, and can close."], "values": {"formation_energy_eV_per_atom": -1.805, "energy_above_hull_meV_per_atom": 2, "cohesive_energy_eV_per_atom": 3.17, "band_gap_eV": 3.33, "gap_is_direct": false, "least_direct_gap_eV": 3.74, "density_g_per_cm3": 2.86, "volume_Å3_per_atom": 21.89, "magnetic_order": "none", "dimensions_of_bonding": 3, "is_polar": false, "nearest_neighbours_Å": {"Na–Cl": 2.78, "Ag–Cl": 2.79}, "neighbours": {"Na1": "6 Cl (4 at 2.80 and 2 at 2.81 Å) [NaCl₆ octahedron]", "Na2": "6 Cl (2 at 2.78, 2 at 2.80 and 2 at 2.81 Å) [NaCl₆ octahedron]", "Ag": "6 Cl (4 at 2.79 and 2 at 2.80 Å) [AgCl₆ octahedron]", "Cl1": "4 Na at 2.78 Å and 2 Ag at 2.80 Å", "Cl2": "2 Ag at 2.79 Å and 4 Na (2 at 2.80 and 2 at 2.81 Å)", "Cl3": "6 Na (4 at 2.80 and 2 at 2.81 Å)"}, "shortest_distances_of_other_pairs_Å": {"Na–Na": 3.91, "Na–Ag": 3.95, "Ag–Ag": 3.97}, "lowest_mixture_of_other_formulas": [{"formula": "NaCl", "space_group": "Fm-3m", "share_of_atoms": 0.8, "formation_energy_eV_per_atom": -2.098, "structure_is_from": "the Materials Project"}, {"formula": "AgCl", "space_group": "Fm-3m", "share_of_atoms": 0.2, "formation_energy_eV_per_atom": -0.642, "structure_is_from": "the Materials Project"}], "energy_above_that_mixture_meV_per_atom": 2}, "structure": {"cell": {"a": 3.966, "b": 5.591, "c": 19.746}, "sites": [["Na", "4i", 0, 0, 0.1998], ["Na", "4i", 0, 0, 0.401], ["Ag", "2a", 0, 0, 0], ["Cl", "2d", 0.5, 0, 0.5], ["Cl", "4j", 0.5, 0, 0.0993], ["Cl", "4j", 0.5, 0, 0.3002]], "relaxed_in": "r²SCAN", "before_relaxation": {"source": "a calculated one from the Materials Project", "space_group": "Immm", "cell": {"a": 3.952, "b": 5.565, "c": 19.703}, "sites": [["Na", "4i", 0, 0, 0.2001], ["Na", "4i", 0, 0, 0.4005], ["Ag", "2a", 0, 0, 0], ["Cl", "2d", 0.5, 0, 0.5], ["Cl", "4j", 0.5, 0, 0.0998], ["Cl", "4j", 0.5, 0, 0.3004]]}}, "notes_on_the_results": {"notes": ["Through its 6 Cl, Na1 shares edges with 11 Na and 1 Ag, and corners with 4 Na (Na–Cl–Na 180°) and 2 Ag. Through its 6 Cl, Na2 shares edges with 8 Na and 4 Ag, and corners with 6 Na (Na–Cl–Na 180°). Through its 6 Cl, Ag shares edges with 10 Na and 2 Ag, and corners with 4 Na and 2 Ag (Ag–Cl–Ag 180°).", "No moments survive from a start with parallel spins.", "The band gap is indirect, from a point near k = (0.23, 0.5, 0.5) to Γ. The least direct gap lies at Γ. Here k is in the reciprocal axes of the conventional cell."]}, "run_times": {"relaxation_and_ground_state": ["The learned potential PET-MAD, first guess at the structure, which DFT may not use (10 atoms): 17 s on 4 vCPUs (Intel Xeon).", "r²SCAN single point, 2 runs (10 atoms): 7 s (40 k-points, spin-polarised) and 7 s (240 k-points) on 4 vCPUs.", "r²SCAN relaxation (10 atoms, 40 k-points, 4 steps): 8 s on 16 vCPUs (Intel Xeon).", "r²SCAN single point with band energies, 3 runs (10 atoms, 40 k-points): from 8 s (bands at 35 k-points) to 20 s (bands at 34 k-points) on 4 vCPUs, summing to 41 s.", "Together these used 6.9 vCPU-minutes."]}}